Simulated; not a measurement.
{"formula": "LiLa4NiO8", "space_group": "Cmmm", "property": "lattice thermal conductivity", "of": {"temperature_K": 600}, "method": {"name": "the phonons' Boltzmann equation with three-phonon, four-phonon and isotope scattering but none by spins, and wave-like tunnelling between branches, on forces from r²SCAN+U", "program": "The DFT code, phono3py 4.13 and FourPhonon 1.3, with our own scripts for the force constants", "known_error": "In our tests near 300 K, some in PBEsol, crystals that were too anharmonic for this method or had imaginary modes came out at 0.3 to 4 times the measured value."}, "notes": ["The crystal is taken as perfectly ordered, and any mixing of its elements on one kind of site, as in a solid solution, would usually lower the conductivity, and greatly if their masses differ widely.", "An element's sites are numbered in the order in which the structure lists them.", "Wavevectors q are in the reciprocal axes of the conventional cell. After ≡ comes the shortest equivalent one.", "The remaining notes are on the crystal's structure and ground state.", "In our tests on oxides, the gap in r²SCAN with a U missed measured ones by 0.5 eV on average, and was about as often too wide as too narrow.", "r²SCAN+U can choose the wrong magnetic order, or give one to a crystal that really has none."], "caution": "Some of these results are doubtful; see the notes after them.", "structure": {"cell": {"a": 5.312, "b": 12.866, "c": 5.315}, "sites": [["Li", "2a", 0, 0, 0], ["La", "4i", 0, 0.3628, 0], ["La", "4j", 0, 0.1364, 0.5], ["Ni", "2c", 0.5, 0, 0.5], ["O", "4i", 0, 0.1799, 0], ["O", "4j", 0, 0.3244, 0.5], ["O", "8o", 0.2543, 0, 0.2565]], "relaxed_in": "r²SCAN+U (U = 2.4 eV on Ni)", "starting_structure": "a calculated one from the Materials Project"}, "values": {"conductivity_W_per_m_K": null}, "ground_state": {"method": "r²SCAN+U", "program": "dft", "energy_above_hull_meV_per_atom": 0, "magnetic_order": "antiferromagnetic"}, "notes_on_the_results": {"notes": ["The conductivity isn't settled, since at 600 K the calculated widths of its phonons are on average 23.6% of their frequencies, counting none as over 100%, and we trust this perturbation theory only up to 8%. Without four-phonon scattering, whose calculated rates are unsure once they are so high, the mean width would be 7.3%. The fitted force constants give no imaginary phonon.", "The solution itself came to 1.49 W/(m K), as a mean over directions. That and the figures below may be far off, and count as no values. In our tests, crystals that were too anharmonic mostly came out at 0.4 to 0.9 times their measured conductivities, but CuI at 4 times. The force constants were fitted to the forces in 50 randomly displaced supercells, with Born charges found by perturbation theory with PBEsol+U, on the crystal as relaxed in that, with a U of 6.2 eV on Ni.", "By direction, the solution came to 1.46 W/(m K) along a, 1.61 along b and 1.40 along c.", "The forces are those of the antiferromagnetic state that was calculated, at 0 K. Its spins or orbitals then have less symmetry than the crystal, so the fit averages the force constants over their domains, and misses the harmonic forces by 1.1%. Heat that the spins carry is left out, and so is their scattering of phonons. That scattering would lower the lattice's part, above all where the spins are disordered. In our test at 300 K, MnF₂, MnO and MnTe, and NiO and Fe₂O₃ with a U, came out at 0.7 to 1.4 times their measured conductivities, but Cr₂O₃ at 3.4 times.", "The heat capacity is 3.02 MJ/(m³ K). In displacements as large as classical thermal motion's, the cubic forces are 18% of the harmonic ones. The strongest bonds set that figure, which says little of a loosely held atom. Over all the modes, most of which carry little heat, the phonons' widths are on average 23.6% of their frequencies, and would be 7.3% without four-phonon scattering. Four-phonon collisions make 40% of the scattering of those that carry the heat.", "Half of the heat is carried by phonons below 113 cm⁻¹, and nine tenths below 537, in a spectrum that reaches 727. Half is carried by free paths of over 0.80 nm, in modes that hold 2.7% of the heat capacity. Half is carried by phonons that are faster than 3.0 km/s, and half by those that live longer than 0.35 ps. These medians follow whichever modes still carry the heat, so more scattering can raise them.", "By frequency, in steps of 100 cm⁻¹ from zero, the shares of the heat are 48, 12, 8, 11, 10, 5 and 6%, with 2% above 700. By branch, counted from the lowest at each wavevector, the first 6 carry 16, 17, 2, 12, 2 and 1%, and the other 36 together 51%.", "These are the 8 modes with the largest shares of the heat on this mesh of 486 wavevectors, each with its number of equivalent wavevectors, its frequency, speed and lifetime, and their joint share: branch 1 at q = (1/9, 0, 0), ×2, 25 cm⁻¹, 3.5 km/s, 23 ps, 5.6%; branch 2 at q = (0, 0, 1/9), ×2, 26 cm⁻¹, 3.7 km/s, 12 ps, 3.2%; branch 4 at q = (1/9, 0, 0), ×2, 41 cm⁻¹, 5.6 km/s, 4.9 ps, 3.1%; branch 1 at q = (0, 0, 1/9), ×2, 25 cm⁻¹, 3.5 km/s, 12 ps, 2.9%; branch 4 at q = (1/9, 0, 1/9), ×4, 61 cm⁻¹, 5.9 km/s, 2.2 ps, 2.8%; branch 2 at q = (0, 1/3, 1/9), ×4, 39 cm⁻¹, 3.3 km/s, 6.0 ps, 2.7%; branch 4 at q = (0, 1/3, 0), ×2, 55 cm⁻¹, 6.2 km/s, 2.4 ps, 2.4%; branch 2 at q = (0, 1/3, 0), ×2, 29 cm⁻¹, 3.2 km/s, 8.2 ps, 2.2%. The modes nearest Γ also stand for the longer waves that the mesh misses, so their shares, and those of the lowest frequencies, depend on the mesh. The four-phonon rates are sampled at random, so the lifetime and share of a mode that is scattered mostly that way can be far off.", "It would be 56% higher without four-phonon scattering, the same with one isotope of each element, and the same by relaxation times, which treat every collision as resisting the flow. Tunnelling between modes gives 48% of it, or 0.72 W/(m K), which is left out of the shares of the heat above. Our own correction for the longest sound waves, which phono3py's mesh samples poorly, gives 7% of the conductivity. In grains of 100 nm, whose walls scatter every phonon, it is 1.41 W/(m K), or 95% as much. That includes 0.72 W/(m K) of tunnelling, which was calculated again with the walls' scattering added to the modes' widths. Of the heat in those grains, tunnelling aside, half is carried below 142 cm⁻¹ and nine tenths below 573, and the lowest three branches carry 29%. With tunnelling, the conductivity within such a grain is 1.35 W/(m K) along a, 1.57 along b and 1.32 along c. Tunnelling isn't calculated again for the mean values without four-phonon scattering and with one isotope of each element, but is held at 0.72 W/(m K).", "By the fitted force constants, the lowest optical mode at Γ is 25 cm⁻¹, moving the atoms mostly along c, with 54% of its kinetic energy on O (35% on O1 and 11% on O2) and 46% on La (46% on La2); and the lowest mode of the waves that double the cell, at q = (1, 0, 1/2) ≡ (0, 1, 1/2), is 53 cm⁻¹, with 80% of its kinetic energy on La (70% on La2 and 10% on La1) and 15% on Li. Under 40 cm⁻¹ the fit can be off by tens of cm⁻¹, and can hide a weak instability. A mode can be low because its atoms are heavy, so these shares needn't show which atom is held most loosely.", "At 600 K its phonons are strongly damped. Heat then also shifts their frequencies, which is left out, and can change the value by a third or more.", "A separate calculation of its harmonic spectrum, by frozen waves, found no imaginary mode at its own wavevectors."]}, "run_times": {"this_property": ["Drawing of randomly displaced supercells: 3 s on 4 vCPUs (AMD EPYC).", "r²SCAN+U single point, 54 runs (spin-polarised): from 28 s (84 atoms, 4 k-points) to 3.2 min (140 atoms, 2×2×2 k-mesh) on 16 vCPUs (AMD EPYC), summing to 57 min.", "PBEsol+U single point, 2 runs (28 atoms, 36 k-points, spin-polarised): 22 to 31 s each on 4 vCPUs.", "PBEsol+U single point (28 atoms, 120 k-points, spin-polarised): 22 s on 16 vCPUs (AMD EPYC).", "PBEsol+U search for the lowest filling of the orbitals (28 atoms, 12 k-points, spin-polarised, light settings): 46 s on 4 vCPUs (AMD EPYC).", "PBEsol+U relaxation (28 atoms, 36 k-points, spin-polarised, 6 steps): 19 s on 16 vCPUs (AMD EPYC).", "PBEsol+U single point with band energies, 2 runs (28 atoms, 120 k-points, spin-polarised): 22 s (bands at 20 k-points) and 34 s (bands at 48 k-points) on 16 vCPUs (AMD EPYC).", "PBEsol+U DFPT permittivity and Born charges with their ground state (28 atoms, 45 k-points, further k-points of its own for the field's response, spin-polarised): 73 s on 16 vCPUs (AMD EPYC).", "phono3py and FourPhonon, phonon Boltzmann transport with three-phonon scattering and randomly sampled four-phonon processes, after a fit of force constants to given forces (14 atoms, 486 three-phonon q-points): 4.0 min on 16 vCPUs (AMD EPYC).", "Together these used 17 vCPU-hours."]}}